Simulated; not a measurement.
{"formula": "Cs4Th2(P2S6)3", "space_group": "P-1", "property": "refractive index and optical absorption", "method": {"name": "r²SCAN+rVV10 by independent particles, moved to HSE06's gap, without excitons, local fields, phonons or spin–orbit coupling", "program": "dft", "known_error": "In our tests on 54 crystals with direct gaps over 1.2 eV, it missed the refractive index measured below the gap by 3% on average, while Abbe numbers were about a quarter too high, and absorption near the edge was often only half the measured."}, "notes": ["Local fields, which are strong in a molecule or a molecular ion, would lower the index most along its bonds, and can halve the birefringence.", "The onsets share the error of HSE06's gap. In our tests on 150 semiconductors to which it gave 1 to 4 eV, HSE06 missed the measured gap by 0.3 eV on average, and was up to about 1 eV too narrow in ionic ones.", "The remaining notes are on the crystal's structure and ground state.", "The gap in r²SCAN+rVV10 is typically 20 to 30% too narrow, by our tests."], "values": {"refractive_index_at_long_wavelengths": 2.23, "electronic_permittivity": 4.98, "refractive_index_at_589_nm": 2.33, "refractive_index_at_589_nm_by_polarisation": {"at 58° from c": 2.25, "at 40° from a": 2.32, "at 27° from b": 2.42}, "birefringence_at_long_wavelengths": 0.152, "birefringence_at_589_nm": 0.175, "abbe_number": 16, "onset_of_direct_absorption_at_1_per_μm_eV": 3.64, "onset_above_band_gap_eV": 0.13, "onset_of_direct_absorption_at_10_per_μm_eV": 3.9, "direct_absorption_at_589_nm_per_μm": 0, "efficiency_of_an_ideal_solar_cell_0.5_μm_thick_by_direct_absorption_percent": 0.8}, "structure": {"cell": {"a": 12.304, "b": 12.456, "c": 12.501, "alpha": 114.53, "beta": 102.61, "gamma": 100.06}, "sites": [["Cs", "2i", 0.0994, 0.0662, 0.2596], ["Cs", "2i", 0.1247, 0.3523, 0.8961], ["Cs", "2i", 0.1681, 0.7294, 0.5538], ["Cs", "2i", 0.3515, 0.4269, 0.271], ["Th", "2i", 0.3528, 0.8205, 0.0027], ["Th", "2i", 0.3883, 0.2145, 0.6778], ["P", "2i", 0.2158, 0.0473, 0.9894], ["P", "2i", 0.2223, 0.3681, 0.5509], ["P", "2i", 0.2334, 0.6974, 0.1858], ["P", "2i", 0.2993, 0.5304, 0.7433], ["P", "2i", 0.3164, 0.0844, 0.8739], ["P", "2i", 0.3551, 0.8622, 0.3586], ["S", "2i", 0.1121, 0.1529, 0.0235], ["S", "2i", 0.1193, 0.4004, 0.4303], ["S", "2i", 0.1319, 0.5822, 0.2198], ["S", "2i", 0.1454, 0.8615, 0.8751], ["S", "2i", 0.1495, 0.2312, 0.5871], ["S", "2i", 0.155, 0.7725, 0.0863], ["S", "2i", 0.1718, 0.5811, 0.8108], ["S", "2i", 0.2027, 0.0549, 0.7136], ["S", "2i", 0.2637, 0.9674, 0.4465], ["S", "2i", 0.3377, 0.0718, 0.1414], ["S", "2i", 0.3548, 0.6321, 0.1089], ["S", "2i", 0.368, 0.3284, 0.5129], ["S", "2i", 0.3975, 0.4594, 0.8376], ["S", "2i", 0.3995, 0.6818, 0.7518], ["S", "2i", 0.4177, 0.97, 0.8629], ["S", "2i", 0.4266, 0.2586, 0.9503], ["S", "2i", 0.4442, 0.7863, 0.4492], ["S", "2i", 0.4647, 0.9395, 0.2892]], "relaxed_in": "r²SCAN+rVV10", "starting_structure": "a calculated one from the Materials Project"}, "ground_state": {"method": "r²SCAN+rVV10", "program": "dft", "energy_above_hull_meV_per_atom": 0, "magnetic_order": "none"}, "notes_on_the_results": {"notes": ["Every transition is moved up by 0.79 eV, which makes the least direct gap 3.55 eV, as in HSE06. The band gap in HSE06 is 3.51 eV, and without phonons nothing is absorbed between the two.", "The transition across r²SCAN+rVV10's least direct gap, at Γ, is weak: its Kane energy 2|p|²/m is 0.05 eV, as a mean over polarisations. The first transition at that point whose mean Kane energy is 1 eV or more lies 0.76 eV higher.", "Some polarisation reaches 1 per μm at 3.62 eV, and at 3.73 eV all of them do, a spread of 0.12 eV. The first polarisation lies at 26° from a and the last at 48° from a, 71° apart.", "Up to 11 eV, the mean ε₂, smoothed by 0.1 eV, has peaks of 6.1 at 5.9 eV and 6.4 at 8.0 eV."]}, "run_times": {"this_property": ["HSE06 single point with band energies (60 atoms, 8 k-points, bands at 3 k-points): 89 s on 32 vCPUs (AMD EPYC).", "r²SCAN+rVV10 single point with independent-particle optics (60 atoms, 18 k-points, 534 bands, k·p interpolation between the k-points): 2.6 min on 16 vCPUs (Intel Xeon).", "r²SCAN+rVV10 single point with independent-particle optics (60 atoms, 18 k-points, 1 k-point for the optics, 171 empty bands): 1.9 min on 16 vCPUs (AMD EPYC).", "Together these used 2.0 vCPU-hours."]}}